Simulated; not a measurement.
{"formula": "CuNi2AsO6", "space_group": "R3", "property": "infrared spectrum", "method": {"name": "r²SCAN+U (U = 2.4 eV on Ni), from the harmonic vibrations at Γ and the Born charges, with those charges from Berry phases, and with the electronic permittivity in HSE06", "program": "dft", "known_error": "In our tests of r²SCAN on 200 measured infrared and Raman lines of 41 crystals, half of the frequencies were within 1.6% and nine in ten within 7%, soft ones worst, but no intensity was compared with a measurement; none of those tests was on a magnet."}, "notes": ["In our tests HSE06's electronic permittivity was 5% below the measured one in MnO, and 7 to 25% below PBEsol+U's in four oxides.", "By symmetry, the optical modes are 9A + 9E, seen in both Raman and infrared spectra.", "Only a few kinds of bond are examined in naming a mode's motion, so it may also stretch others.", "The lines are at their harmonic, transverse frequencies. Stability away from Γ wasn't calculated. Intensities are areas, averaged over directions and for a mole of the formula as it's written. A relative one has the largest as 100. Brackets give the direction of the field that is absorbed. Only the main shares of the kinetic energy are given.", "The remaining notes are on the crystal's structure and ground state.", "r²SCAN binds monovalent Cu in oxides too weakly against divalent Cu and the metal, by about 0.1 eV for each Cu atom in our test against measurement. So it makes Cu₂O unstable against CuO and Cu, though the real one is stable.", "r²SCAN+U can choose the wrong magnetic order, or give one to a crystal that really has none."], "caution": "The crystal's structure or ground state is in some doubt; see the notes after the results.", "values": {"infrared_active_lines": 18, "strongest_line_cm-1": 494, "its_intensity_km_per_mol": 2058, "total_intensity_km_per_mol": 8126, "highest_polar_longitudinal_frequency_cm-1": 699, "lines": [{"frequency_cm-1": 189, "symmetry": "A (∥ c)", "relative_intensity": 1, "raman_active": true, "kinetic_energy": "Ni 48%, Cu 38%"}, {"frequency_cm-1": 230, "symmetry": "A (∥ c)", "relative_intensity": 8, "raman_active": true, "kinetic_energy": "Ni 50%, Cu 27%, As 18%"}, {"frequency_cm-1": 232, "symmetry": "E (⊥ c)", "relative_intensity": 6, "raman_active": true, "kinetic_energy": "Cu 47%, Ni 33%, As 17%"}, {"frequency_cm-1": 241, "symmetry": "E (⊥ c)", "relative_intensity": 1, "raman_active": true, "kinetic_energy": "Ni 72%, Cu 20%"}, {"frequency_cm-1": 294, "symmetry": "E (⊥ c)", "relative_intensity": 3, "raman_active": true, "kinetic_energy": "O 62%, Ni 19%, As 15%"}, {"frequency_cm-1": 295, "symmetry": "A (∥ c)", "relative_intensity": 24, "raman_active": true, "kinetic_energy": "O 43%, Ni 40%"}, {"frequency_cm-1": 334, "symmetry": "E (⊥ c)", "relative_intensity": 8, "raman_active": true, "kinetic_energy": "O 43%, Ni 27%, As 25%"}, {"frequency_cm-1": 370, "symmetry": "E (⊥ c)", "relative_intensity": 71, "raman_active": true, "kinetic_energy": "O 89%"}, {"frequency_cm-1": 370, "symmetry": "A (∥ c)", "relative_intensity": 30, "raman_active": true, "kinetic_energy": "O 42%, As 38%"}, {"frequency_cm-1": 446, "symmetry": "A (∥ c)", "relative_intensity": 8, "raman_active": true, "kinetic_energy": "O 97%"}, {"frequency_cm-1": 447, "symmetry": "E (⊥ c)", "relative_intensity": 37, "raman_active": true, "kinetic_energy": "O 90%"}, {"frequency_cm-1": 469, "symmetry": "A (∥ c)", "relative_intensity": 42, "raman_active": true, "kinetic_energy": "O 85%"}, {"frequency_cm-1": 494, "symmetry": "E (⊥ c)", "relative_intensity": 100, "raman_active": true, "kinetic_energy": "O 88%"}, {"frequency_cm-1": 542, "symmetry": "A (∥ c)", "relative_intensity": 0, "raman_active": true, "kinetic_energy": "O 100%"}, {"frequency_cm-1": 544, "symmetry": "E (⊥ c)", "relative_intensity": 10, "raman_active": true, "kinetic_energy": "O 96%"}, {"frequency_cm-1": 577, "symmetry": "A (∥ c)", "relative_intensity": 17, "raman_active": true, "kinetic_energy": "O 98%", "motion": "stretches As–O"}, {"frequency_cm-1": 648, "symmetry": "E (⊥ c)", "relative_intensity": 18, "raman_active": true, "kinetic_energy": "O 97%", "motion": "stretches As–O"}, {"frequency_cm-1": 671, "symmetry": "A (∥ c)", "relative_intensity": 13, "raman_active": true, "kinetic_energy": "O 99%", "motion": "stretches As–O"}]}, "structure": {"cell": {"a": 4.969, "c": 13.418}, "sites": [["Cu", "3a", 0, 0, 0], ["Ni", "3a", 0, 0, 0.2027], ["Ni", "3a", 0, 0, 0.7102], ["As", "3a", 0, 0, 0.5066], ["O", "9b", 0.0107, 0.7124, 0.5994], ["O", "9b", 0.0356, 0.3349, 0.1075]], "relaxed_in": "r²SCAN+U (U = 2.4 eV on Ni)", "starting_structure": "a calculated one from the Alexandria database"}, "ground_state": {"method": "r²SCAN+U", "program": "dft", "energy_above_hull_meV_per_atom": 72, "magnetic_order": "antiferromagnetic"}, "notes_on_the_results": {"notes": ["The Born charges, as means over directions and each element's atoms, are 2.37 for Cu, 1.95 for Ni, 5.91 for As and −2.03 for O. A line's dipole needn't follow from the mean Born charges, since their principal values run from 1.98 to 3.14 for Cu and from −3.73 to −1.06 for O.", "The remaining notes are on the crystal's structure and ground state.", "The crystal's relaxation began in space group P1 with 10 atoms in the primitive cell, and ended within 0.03 Å of the higher symmetry of space group R3.", "The crystal has moments on Cu, which has no U, and in our tests on such compounds the gap in r²SCAN+U was typically a third of HSE06's."]}, "run_times": {"this_property": ["r²SCAN+U finite-difference Γ-point phonons with their ground state (20 atoms, 242 k-points, spin-polarised): 26 min on 16 vCPUs (Intel Xeon).", "r²SCAN+U single point with Berry-phase polarisation, 21 runs (20 atoms, 8×8×8 k-mesh, spin-polarised): 16 s to 4.9 min each on 16 vCPUs, summing to 57 min.", "HSE06 single point (20 atoms, 49 k-points, spin-polarised): 4.4 min on 16 vCPUs (Intel Xeon).", "HSE06 DFPT permittivity and Born charges with their ground state (20 atoms, 49 k-points, further k-points of its own for the field's response, spin-polarised): 9.8 min on 32 vCPUs (Intel Xeon).", "Together these used 29 vCPU-hours."]}}